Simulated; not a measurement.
{"formula": "Mg5WIr6", "space_group": "Immm", "property": "Mössbauer parameters", "of": {"nucleus": "193Ir"}, "method": {"name": "r²SCAN", "program": "dft", "known_error": "These runs use's own PAW data, which differ from the ground state's."}, "notes": ["Spin–orbit coupling is left out, which can move the gradients at and beside W and Ir. In our tests it moved some heavy elements' by next to nothing, and Bi's in Bi₂Se₃ by over half."], "caution": "Some of these results are doubtful; see the notes after them.", "structure": {"cell": {"a": 4.379, "b": 6.197, "c": 13.072}, "sites": [["Mg", "2a", 0, 0, 0], ["Mg", "4i", 0, 0, 0.3288], ["Mg", "4j", 0.5, 0, 0.1666], ["W", "2d", 0.5, 0, 0.5], ["Ir", "4h", 0, 0.2405, 0.5], ["Ir", "8l", 0, 0.2553, 0.1623]], "relaxed_in": "r²SCAN", "starting_structure": "a guess, made by putting other elements into another crystal's structure, and relaxing or resizing it with learned potentials"}, "values": {"sites": {"Ir1": {"isomer_shift_mm_per_s": 0.21, "quadrupole_splitting_mm_per_s": -0.67, "Vzz_1e21_V_per_m2": -4.33, "asymmetry": 0.21, "Vzz_axis": "along c"}, "Ir2": {"isomer_shift_mm_per_s": 0.0, "quadrupole_splitting_mm_per_s": 0.9, "Vzz_1e21_V_per_m2": 5.84, "asymmetry": 0.02, "Vzz_axis": "at 12° to its shortest bond (to W)"}}, "mean_isomer_shift_mm_per_s": 0.07}, "ground_state": {"method": "r²SCAN", "program": "dft", "energy_above_hull_meV_per_atom": 0, "magnetic_order": "none"}, "notes_on_the_results": {"notes": ["The parameters are for atoms at rest. Velocities are for the γ ray of 73 keV. The splitting has the sign of eQVzz, for the ground level's tabulated quadrupole moment Q of +751 mb (Stone, IAEA, INDC(NDS)-0833, 2021). A site's number counts its element's sites in the structure's order.", "At Ir1, a coarser mesh of k-points changes the quadrupole splitting by 0.10 mm/s.", "By Löwdin's projections in the DFT code, Ir1's d orbitals hold 8.31 electrons, and dxy + dx²−y² − (dxz + dyz)/2 − dz² is −0.21, with z along the axis of Vzz; Ir2's d orbitals hold 8.43 electrons, and dxy + dx²−y² − (dxz + dyz)/2 − dz² is +0.21, with z along the axis of Vzz. These counts move charge from anions to cations, so they compare only between sites with like neighbours, and to about 0.03 electron. A positive imbalance makes Vzz more positive, but uneven p orbitals, which aren't counted, often outweigh it.", "The isomer shift is against Ir metal, from the density at the nucleus by a straight line that is fitted to the measured shifts of 7 sites. So few sites make the known error itself unsure, and five of them are complex ions, which we calculated in salts of our own choice."]}, "run_times": {"this_property": ["r²SCAN single point with electric field gradients (12 atoms, 1,125 k-points): 53 s on 4 vCPUs (Intel Xeon).", "r²SCAN single point with electric field gradients on a coarser k-mesh as a check (12 atoms, 480 k-points): 53 s on 4 vCPUs (Intel Xeon).", "r²SCAN single point (12 atoms, 480 k-points): 34 s on 4 vCPUs (AMD EPYC).", "Together these used 9.3 vCPU-minutes."]}}